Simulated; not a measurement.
{"formula": "CaMnSn", "space_group": "P4/nmm", "property": "magnetocrystalline anisotropy and orbital moments", "method": {"name": "r²SCAN with spin–orbit coupling, in the projected form, by second variation", "program": "dft", "known_error": "On insulators with first-row d³ or high-spin d⁵ ions in our tests, it missed the measured anisotropy by up to 0.35 meV per magnetic atom. On eight of those in the DFT code, second variation missed by up to 0.13 meV, which was half of that crystal's measured value, and gave the wrong sign for one with a tiny anisotropy. r²SCAN has no unique form for spins that can tilt. On 60 random magnets with small cells, in the DFT code but with older PAW data and coarser k-meshes, the spin–orbit part in its multicollinear form, which we trust less, differed from the projected form's by a median of 21%, and had the other sign for 6. In the projected form, second variation came within 10% of self-consistent runs for 56 of the 58 of those that had both."}, "notes": ["In the calculated order, spins are opposed in all of the Mn–Mn pairs at 3.19 Å and in none at 4.51 Å. The real crystal's pattern can be another.", "The anisotropy is for 0 K, and includes the dipolar energy. We haven't tested the orbital moments against measurements.", "The remaining notes are on the crystal's structure and ground state.", "The ground state's two gaps alone don't show whether spin–orbit coupling has inverted the bands.", "r²SCAN can choose the wrong magnetic order, or give one to a crystal that really has none."], "caution": "Some of these results are doubtful; see the notes after them.", "structure": {"origin_choice": 2, "cell": {"a": 4.507, "c": 7.428}, "sites": [["Ca", "2c", 0.25, 0.25, 0.3267], ["Mn", "2a", 0.75, 0.25, 0], ["Sn", "2c", 0.25, 0.25, 0.7737]], "relaxed_in": "r²SCAN", "starting_structure": "a measured one from the Crystallography Open Database"}, "values": {"anisotropy_constant_MJ_per_m3": 0.63, "anisotropy_energy_meV_per_magnetic_atom": 0.3, "easy_axis": "c", "direction_is_clear_of_the_known_error": false, "orbital_moments_μB": {"spins along c": {"Mn": 0.026}, "spins along a": {"Mn": 0.02}}}, "ground_state": {"method": "r²SCAN", "program": "dft", "energy_above_hull_meV_per_atom": 0, "magnetic_order": "antiferromagnetic"}, "notes_on_the_results": {"notes": ["Spin–orbit coupling is added to the collinear state by second variation. In r²SCAN the spin moments within atomic spheres are Mn ±4.14 μB. Without spin–orbit coupling, and on a rough k-mesh, the gap is about 0.3 eV.", "The easy axis comes out as c. Spins at right angles to it, along a, cost 0.298 meV per magnetic atom more, so K = 0.63 MJ/m³. In our tests on insulators semilocal functionals have missed by as much as this K, so which direction is easiest is in some doubt.", "In meV per magnetic atom, the energy along a less that along c is made of +0.240 from spin–orbit coupling in second variation and +0.058 from the dipolar fields between the atoms (without a sample's shape). Half the change in each element's spin–orbit energy is Ca +0.002, Mn +0.067, Sn +0.164. That splits what two elements cause together equally between them, and would add up to the first part if second order were exact.", "Orbital moments are means over a site's atoms, projected on orthogonalised (Löwdin) atomic orbitals, in second variation, and positive where parallel to the atom's spin.", "The dipolar part is summed over the spin density of the run without spin–orbit coupling. It leaves out each atom's field on itself, taking an atom to be all the points that lie nearest to it.", "In its projected form, r²SCAN sees the spin density only along the direction that is being tested, so a tilt of the spins away from that direction has no exchange field.", "The finest k-mesh has 400 points, with a smearing of 0.05 eV. The directions are compared by their free energies at that smearing. The PAW data and the cutoff, of 528 eV, are the defaults of the DFT code.", "The remaining notes are on the crystal's structure and ground state.", "Calculated moments can open a gap as narrow as this crystal's in one that is really a metal, as r²SCAN's do in TaSe₂, though a real gap may also be wider."]}, "run_times": {"this_property": ["r²SCAN single point (12 atoms, 50 k-points, spin-polarised): 16 s on 4 vCPUs (Intel Xeon).", "NumPy and SciPy, dipolar sum over the spin density: 6 s on 4 vCPUs (Intel Xeon).", "r²SCAN single point with force-theorem magnetic anisotropy, continued from the converged state, 2 runs (12 atoms, 50 k-points, spin-polarised): 52 s and 2.7 min (400-point k-mesh for the non-self-consistent bands) on 4 vCPUs (Intel Xeon).", "Together these used 16 vCPU-minutes."]}}